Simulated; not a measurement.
{"formula": "MgHfCoIr", "space_group": "F-43m", "property": "Mössbauer parameters", "of": {"nucleus": "193Ir"}, "method": {"name": "r²SCAN", "program": "dft", "known_error": "These runs use the DFT code's usual PAW data, as the ground state did."}, "notes": ["The hyperfine field rests on the calculated magnetic order, leaves out its orbital and dipolar parts, which can be as large, and isn't given as a value. It has hardly been tested at this nucleus, and may be several times off.", "Spin–orbit coupling is left out, which can move the gradients at and beside Hf and Ir. In our tests it moved some heavy elements' by next to nothing, and Bi's in Bi₂Se₃ by over half.", "The gradients are those of the magnetic state, whose order, uneven filling of the orbitals or slight distortion can give a site a gradient or an asymmetry that the structure's symmetry forbids.", "The remaining notes are on the crystal's structure and ground state.", "r²SCAN puts the magnetic metals Cr, Fe and Co too low in energy beside many of their compounds, so one that has been made can seem unstable, most of all where that element is among its competing phases.", "A non-collinear magnetic order, of which none was calculated, may be lower.", "r²SCAN can give a metal moments that are too large, or that the real one lacks, and can choose the wrong order."], "caution": "The crystal's structure or ground state is in some doubt; see the notes after the results.", "structure": {"cell": {"a": 6.276}, "sites": [["Mg", "4a", 0, 0, 0], ["Hf", "4b", 0.5, 0.5, 0.5], ["Co", "4c", 0.25, 0.25, 0.25], ["Ir", "4d", 0.75, 0.75, 0.75]], "relaxed_in": "r²SCAN", "starting_structure": "a calculated one from the Alexandria database"}, "values": {"sites": {"Ir": {"isomer_shift_mm_per_s": 1.53, "quadrupole_splitting_mm_per_s": -0.19, "Vzz_1e21_V_per_m2": -1.24, "asymmetry": 0, "Vzz_axis": "along ⟨100⟩", "contact_hyperfine_field_T": null}}}, "ground_state": {"method": "r²SCAN", "program": "dft", "energy_above_hull_meV_per_atom": 17, "magnetic_order": "antiferromagnetic"}, "notes_on_the_results": {"notes": ["The parameters are for atoms at rest. Velocities are for the γ ray of 73 keV. The splitting has the sign of eQVzz, for the ground level's tabulated quadrupole moment Q of +751 mb (Stone, IAEA, INDC(NDS)-0833, 2021).", "At Ir, a coarser mesh of k-points changes the quadrupole splitting by 0.01 mm/s.", "At Ir the calculation gives a contact hyperfine field of size 23.0 T.", "By Löwdin's projections in the DFT code, Ir's d orbitals hold 8.24 electrons, and dxy + dx²−y² − (dxz + dyz)/2 − dz² is 0.00, with z along the axis of Vzz. These counts move charge from anions to cations, so they compare only between sites with like neighbours, and to about 0.03 electron. A positive imbalance makes Vzz more positive, but uneven p orbitals, which aren't counted, often outweigh it.", "The isomer shift is against Ir metal, from the density at the nucleus by a straight line that is fitted to the measured shifts of 7 sites. So few sites make the known error itself unsure, and five of them are complex ions, which we calculated in salts of our own choice.", "The structure's symmetry would allow no gradient at Ir, but the magnetic order, or a distortion too slight to be shown, breaks that symmetry.", "The remaining notes are on the crystal's structure and ground state.", "In its magnetic order, a distortion strains the crystal by up to 0.6%, which is averaged out in the structure that is given."]}, "run_times": {"this_property": ["r²SCAN single point with electric field gradients (8 atoms, 3,042 k-points, spin-polarised): 65 s on 16 vCPUs (Intel Xeon).", "r²SCAN single point with electric field gradients on a coarser k-mesh as a check (8 atoms, 1,372 k-points, spin-polarised): 3.8 min on 4 vCPUs (Intel Xeon).", "r²SCAN single point (8 atoms, 1,728 k-points, spin-polarised): 70 s on 16 vCPUs (AMD EPYC).", "Together these used 51 vCPU-minutes."]}}